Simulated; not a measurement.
{"formula": "Ga2AsP", "space_group": "I-42d", "property": "point defect", "of": {"defect": "Si on Ga's site"}, "method": {"name": "r²SCAN supercell at one k-point, searched from several starting structures in PBEsol, corrected for its size, and set against HSE06's band edges", "program": "VASP 6.6.1, with our DFT code for the band edges and the permittivity, and pydefect 0.10.1 for the correction"}, "notes": ["Charges from +1 to −1 were calculated, in a supercell of 48 atoms whose images lie 10.4 Å apart. There, at one mean-value k-point, away from Γ, VASP relaxed ten defect structures with PBEsol, and then, with r²SCAN, the best at each charge that the defect held. A relaxation stops, often at its first step in the second functional, once it is predicted to gain under 4 meV more in the first or 8 meV in the second, and that gain is counted. One that runs out of steps may have up to 50 meV left. The size correction (after Kumagai and Oba) uses a static permittivity of 12.3 to 12.4 by axis.", "The remaining notes are on the crystal's structure and ground state.", "The gap in r²SCAN is typically 20 to 30% too narrow, by our tests."], "caution": "Some of these results are doubtful; see the notes after them.", "values": {"host_band_gap_eV": 2.05, "stable_charges": [1, -1], "further_charges_may_be_stable": true, "transition_levels": [{"charges": "+1/-1", "above_valence_band_eV": 1.97, "below_conduction_band_eV": 0.08}], "formation_energy_with_fermi_level_at_valence_band_top_eV": {"+1": -0.56, "-1": 3.38}, "formation_energy_with_fermi_level_in_mid_gap_eV": 0.46, "growth_for_these_energies": {"favours_the_defect": "most", "chemical_potentials_from_elements_at_0_K_eV": {"Si": 0.0, "Ga": -0.66}, "in_equilibrium_with": ["solid GaAs from the Materials Project", "solid SiAs (structure by analogy)"]}}, "structure": {"cell": {"a": 5.558, "c": 11.104}, "sites": [["Ga", "8d", 0.2621, 0.25, 0.125], ["As", "4a", 0, 0, 0], ["P", "4b", 0, 0, 0.5]], "relaxed_in": "r²SCAN", "starting_structure": "a calculated one from the Alexandria database"}, "ground_state": {"method": "r²SCAN", "program": "our DFT code", "energy_above_hull_meV_per_atom": 3, "magnetic_order": "none"}, "notes_on_the_results": {"notes": ["Aligned by the mean electrostatic potential, HSE06's valence-band top lies 0.20 eV below r²SCAN's, and its conduction-band bottom 0.22 eV above r²SCAN's, whose gap is 1.63 eV with the supercell's settings. Unless it is said below, a deep level stays put while those edges move, so its depth changes by that edge's shift.", "The level (+1/−1) takes more than one electron at once, but there the charge 0 lies 0.07 eV higher by a hydrogen-like estimate, so near that a negative U isn't shown.", "At a charge of +1, it has 2 P at 2.29 Å and 2 As at 2.39 Å, where Ga had 2 P at 2.37 Å and 2 As at 2.45 Å. At a charge of −1, it has 2 P at 2.30 Å and 1 As at 2.40 Å, where Ga had 2 P at 2.37 Å and 2 As at 2.45 Å (of which 1 As is now 3.47 Å away), and lies 1.2 Å off the site.", "These energies put the crystal 3 meV per atom above its competing phases of other formulas, which is within the functional's error, so it is taken as level with them, which narrows the chemical potentials' range or fixes them.", "With the Fermi level less than 0.56 eV above the valence-band top its energy is below zero, so it would form until it had pushed the Fermi level back.", "The level (+1/−1) lies so near the conduction-band bottom that the charge −1 may not be stable. Only the nearest neighbours are listed, so longer bonds may be left out.", "The remaining notes are on the crystal's structure and ground state.", "An estimate puts this formula's other structure higher. It rests on a stored DFT result in our DFT code's r²SCAN+rVV10, shifted by a fit to the scale of our DFT code's r²SCAN. Only the shift depends on a structure that a learned potential relaxed."], "on_the_method": {"known_error": "Twenty donors' levels were 0.15 eV from measured ones on average, but the seven deeper than 0.1 eV were 0.4 off and the worst 1.4; formation energies were 0.5 eV off for Schottky and Frenkel pairs, nearly all in halides, and a like calculation of neutral oxygen vacancies was 0.8 eV off."}}, "run_times": {"this_property": ["Our DFT code, r²SCAN single point (8 atoms, 75 k-points): 8 s on 4 vCPUs (Intel Xeon).", "Our DFT code, HSE06 single point with band energies (8 atoms, 75 k-points, bands at 3 k-points): 26 s on 16 vCPUs (AMD EPYC).", "Our DFT code, r²SCAN single point with band energies (8 atoms, 147 k-points, bands at 4 k-points): 10 s on 4 vCPUs (Intel Xeon).", "Our DFT code, r²SCAN DFPT Γ-point phonons, permittivity and Born charges with their ground state (8 atoms, 5×5×5 k-mesh, 8×8×8 k-mesh for the density and further k-points of its own for the field's response): 42 s on 16 vCPUs (AMD EPYC).", "pydefect, finite-size charge corrections, 9 runs: 2 to 3 s each on 4 vCPUs, summing to 20 s.", "Its runs, timed or not, include those on the perfect crystal, and any on an element, but not those behind its hull of competing phases."]}}